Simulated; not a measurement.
{"formula": "Y6Pt2N", "space_group": "P2_1/c", "property": "Bader charges", "method": {"name": "r²SCAN, with Bader's analysis of the density", "program": "our DFT code", "known_error": "In our tests on over 100 crystals, our DFT code's and VASP's mean charges of an element differed by 0.01 e in the median, and by about 0.3 e at most, in perchlorates, where our DFT code's match a calculation with all the electrons."}, "notes": ["Sites are numbered by element in the order of the structure's list, and are given only where an element's atoms differ by 0.05 e or more.", "A Bader charge is not an oxidation state: in a salt it's usually smaller, and in an alloy it also counts how the atoms share the space.", "Our own script averages the atoms' charges, and gives any maximum of the density on a bond between two like atoms of a non-metal or metalloid to those atoms.", "Electrons between the atoms, as in an electride, count as an atom's unless the density has a maximum there.", "The values leave out spin–orbit coupling."], "values": {"mean_charges_e": {"Y": 1.44, "Pt": -3.09, "N": -2.04}, "charges_of_unlike_sites_e": {"Y1": 1.46, "Y2": 1.37, "Y3": 1.49}, "mean_basin_volumes_Å3": {"Y": 18.9, "Pt": 41.3, "N": 16.3}, "electrons_outside_the_atoms_per_formula_unit": 0.41}, "structure": {"cell": {"a": 6.522, "b": 6.978, "c": 11.433, "beta": 123.54}, "sites": [["Y", "4e", 0.1282, 0.0334, 0.241], ["Y", "4e", 0.2403, 0.6989, 0.0587], ["Y", "4e", 0.3589, 0.1818, 0.056], ["Pt", "4e", 0.2898, 0.088, 0.7548], ["N", "2a", 0, 0, 0]], "relaxed_in": "r²SCAN", "starting_structure": "a calculated one from the Alexandria database"}, "ground_state": {"method": "r²SCAN", "program": "our DFT code", "energy_above_hull_meV_per_atom": 24, "magnetic_order": "none"}, "notes_on_the_results": {"notes": ["The density has maxima away from the nuclei, whose 0.41 electrons per formula unit belong to no atom.", "The basins leave out 2% of the cell, where the density is under 0.001 electrons per bohr³ or belongs to no atom."]}, "run_times": {"this_property": ["Our DFT code, r²SCAN single point with Bader charges (18 atoms, 224 k-points): 41 s on 16 vCPUs (AMD EPYC)."]}}